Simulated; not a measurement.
{"formula": "CrICl2", "space_group": "C2/m", "property": "effective masses", "method": {"name": "r²SCAN+U+rVV10 without spin–orbit coupling or phonons, as the bare bands' conductivity masses, averaged over each edge's carriers at 300 K", "program": "The DFT code and BoltzTraP2 26.3.1"}, "notes": ["The layers lie in the ab plane.", "A carrier's mass is the harmonic mean over directions.", "The distance to the next band is the least at one k-point, among the states within 0.1 eV of the edge.", "Spin–orbit coupling on its heavy atoms can change the masses markedly.", "The moments are held in their order, which a real crystal may have lost at 300 K. Another order, even of nearly the same energy, can halve or double a heavy mass.", "Values are capped at 50 mₑ. A heavier mass is only rough, and the interpolation's noise can make it far too light.", "These masses can depend strongly on the U, and with the same U two codes differed by a quarter in one of our tests. Real carriers in such a crystal may hop as small polarons, which are left out.", "The remaining notes are on the crystal's structure and ground state.", "In our tests on five chlorides and bromides, the gap in r²SCAN with a U was up to 1.5 eV too narrow.", "r²SCAN+U+rVV10 can choose the wrong magnetic order, or give one to a crystal that really has none."], "caution": "Some of these results are doubtful; see the notes after them.", "values": {"electron_mass_mₑ": 9.6, "electron_masses_by_direction_mₑ": {"along a": 4.6, "along b": 12, "normal to the ab plane": "over 50"}, "electron_mass_within_layers_mₑ": 6.5, "electron_density_of_states_mass_mₑ": 10, "effective_density_of_conduction_states_at_300_K_per_cm3": 8.2e+20, "distance_to_the_next_conduction_band_of_its_spin_eV": 0.0, "hole_mass_mₑ": 7.3, "hole_masses_by_direction_mₑ": {"at 2° from [10−1]": 4.6, "along b": 9.6, "along [101]": 12}, "hole_mass_within_layers_mₑ": 7.3, "hole_density_of_states_mass_mₑ": 5.5, "effective_density_of_valence_states_at_300_K_per_cm3": 3.2e+20, "distance_to_the_next_valence_band_of_its_spin_eV": 0.05}, "structure": {"cell": {"a": 6.065, "b": 11.449, "c": 6.239, "beta": 102.55}, "sites": [["Cr", "4g", 0, 0.174, 0], ["I", "4i", 0.22, 0, 0.2552], ["Cl", "8j", 0.2311, 0.3154, 0.2209]], "relaxed_in": "r²SCAN+U+rVV10 (U = 1 eV on Cr)", "starting_structure": "a calculated one, made by putting other elements into a structure from the Materials Project or the Crystallography Open Database and relaxing it with the learned potential PET-OMat"}, "ground_state": {"method": "r²SCAN+U+rVV10", "program": "dft", "energy_above_hull_meV_per_atom": 9, "magnetic_order": "antiferromagnetic"}, "notes_on_the_results": {"notes": ["Electrons: 4.57 mₑ along a, 11.5 along b and 190 normal to the ab plane, with a harmonic mean of 9.63. Within the layers the mass runs from 4.57 mₑ along a to 11.5 along b, with a harmonic mean of 6.54. Their density-of-states mass, with all bands and valleys, is 10.2 mₑ. At the edge's own wavevector, the next band of its spin lies 0.13 eV higher. Among the states within 0.1 eV of the edge, that vertical distance falls to zero.", "The magnetic cell is twice as large as the crystal's primitive cell. That folds the bands, so the next band can be the same one, brought from another wavevector."], "on_the_method": {"known_error": "We have no test on magnets or on bands as narrow as its electrons' and holes', whose masses depend strongly on the functional and the U, and whose real carriers often hop as small polarons."}}, "run_times": {"this_property": ["r²SCAN+U+rVV10 single point with band energies, 6 runs (16 atoms, 96 k-points, spin-polarised): from 14 s (bands at 1 k-point) to 75 s (bands at 320 k-points) on 16 vCPUs (Intel Xeon), summing to 5.0 min.", "BoltzTraP2, band interpolation and Boltzmann transport (16 atoms, 16 bands, 412 irreducible k-points): 6 s on 4 vCPUs (AMD EPYC).", "Together these used 81 vCPU-minutes."]}}